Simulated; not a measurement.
{"formula": "Ca2Au4ZnGa3", "space_group": "P-4m2", "property": "plasma frequency and Fermi velocity", "method": {"name": "r²SCAN", "program": "The DFT code and BoltzTraP2 26.3.1", "known_error": "In our tests on 28 metals, its plasma frequencies missed the measured ones by 13% in the median and were mostly too high, most of all in the magnets Fe and FeSn, at 1.7 and 2.6 times the measured."}, "notes": ["BoltzTraP2 interpolated the bands from 1650 irreducible k-points. The sums over the Fermi surface are at 300 K, without spin–orbit coupling. The plasma frequency is Drude's, unscreened. All electrons are taken to have one mean free path λ, which isn't calculated. Correlations that make electrons heavier are left out."], "values": {"plasma_frequency_eV": 5.49, "rms_fermi_velocity_1e5_m_per_s": 7.31, "resistivity_times_mean_free_path_1e-16_ohm_m2": 12.6, "lowest_plasma_frequency_eV": 4.06, "highest_plasma_frequency_eV": 6.09, "resistivity_times_mean_free_path_along_best_axis_1e-16_ohm_m2": 10.1, "resistivity_times_mean_free_path_along_worst_axis_1e-16_ohm_m2": 24.5}, "structure": {"cell": {"a": 4.333, "c": 10.761}, "sites": [["Ca", "2g", 0, 0.5, 0.2494], ["Au", "1a", 0, 0, 0], ["Au", "1b", 0.5, 0.5, 0], ["Au", "2g", 0, 0.5, 0.6354], ["Zn", "1c", 0.5, 0.5, 0.5], ["Ga", "1d", 0, 0, 0.5], ["Ga", "2g", 0, 0.5, 0.868]], "relaxed_in": "r²SCAN", "starting_structure": "a calculated one from the Alexandria database"}, "ground_state": {"method": "r²SCAN", "program": "dft", "energy_above_hull_meV_per_atom": 2, "magnetic_order": "none"}, "notes_on_the_results": {"notes": ["The plasma frequency is 6.09 eV in the ab plane and 4.06 along c, with a root mean square of 5.49. On their own k-mesh, these sums have 0.44 states per eV and atom at the Fermi level.", "The resistivity times λ is 10.1 × 10⁻¹⁶ Ω m² in the ab plane and 24.5 along c, with a harmonic mean of 12.6."]}, "run_times": {"this_property": ["r²SCAN single point with band energies (10 atoms, 256 k-points, bands at 50 k-points): 37 s on 4 vCPUs (AMD EPYC).", "r²SCAN single point with band energies, 9 runs (10 atoms, 256 k-points): from 15 s (bands at 105 k-points) to 51 s (bands at 320 k-points) on 16 vCPUs (AMD EPYC), summing to 5.0 min.", "BoltzTraP2, band interpolation and Boltzmann transport, 5 runs (10 atoms): from 7 s (8 bands, 50 irreducible k-points) to 29 s (10 bands, 1,650 irreducible k-points) on 4 vCPUs (AMD EPYC), summing to 69 s.", "Together these used 88 vCPU-minutes."]}}